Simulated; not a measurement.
{"formula": "C12H8N2O4S", "space_group": "C2/c", "property": "electric field gradients and quadrupole couplings", "method": {"name": "r²SCAN+rVV10", "program": "dft", "known_error": "In our tests on 74 crystals, 83 quadrupole couplings of various elements lay typically 10% from the measured ones, and within 25% four times in five, though small ones can be far off."}, "notes": ["The gradients are for atoms at rest. Vzz is the tensor's principal value of largest size. A coupling is the size of eQVzz/h, for the isotope's tabulated quadrupole moment Q (Stone, IAEA, INDC(NDS)-0833, 2021). A site's number counts its element's sites in the structure's order.", "Our tests had no ²H, and no ¹⁴N in a molecule. Where water or a CH₃, NH₃ or NH₄ group turns, a measured coupling is an average, and can be far smaller."], "caution": "Some of these results are doubtful; see the notes after them.", "values": {"sites": {"C1": {"Vzz_1e21_V_per_m2": -2.91, "asymmetry": 0.76}, "C2": {"Vzz_1e21_V_per_m2": 3.34, "asymmetry": 0.25}, "C3": {"Vzz_1e21_V_per_m2": -2.84, "asymmetry": 0.48}, "C4": {"Vzz_1e21_V_per_m2": 3.29, "asymmetry": 0.2}, "C5": {"Vzz_1e21_V_per_m2": 2.74, "asymmetry": 0.23}, "C6": {"Vzz_1e21_V_per_m2": 2.91, "asymmetry": 0.31}, "H1": {"Vzz_1e21_V_per_m2": 2.85, "asymmetry": 0.03, "isotope": "2H", "quadrupole_coupling_size_MHz": 0.197, "highest_NQR_line_MHz": 0.149}, "H2": {"Vzz_1e21_V_per_m2": 2.87, "asymmetry": 0.04, "isotope": "2H", "quadrupole_coupling_size_MHz": 0.198, "highest_NQR_line_MHz": 0.151}, "H3": {"Vzz_1e21_V_per_m2": 2.82, "asymmetry": 0.07, "isotope": "2H", "quadrupole_coupling_size_MHz": 0.195, "highest_NQR_line_MHz": 0.149}, "H4": {"Vzz_1e21_V_per_m2": 2.75, "asymmetry": 0.06, "isotope": "2H", "quadrupole_coupling_size_MHz": 0.19, "highest_NQR_line_MHz": 0.145}, "O1": {"Vzz_1e21_V_per_m2": -21.6, "asymmetry": 0.75, "isotope": "17O", "quadrupole_coupling_size_MHz": 13.4, "highest_NQR_line_MHz": 3.69}, "O2": {"Vzz_1e21_V_per_m2": -22.2, "asymmetry": 0.66, "isotope": "17O", "quadrupole_coupling_size_MHz": 13.7, "highest_NQR_line_MHz": 3.84}, "N": {"Vzz_1e21_V_per_m2": -2.4, "asymmetry": 0.24, "Vzz_axis": "at 61° to its shortest bond (to O)", "isotope": "14N", "quadrupole_coupling_size_MHz": 1.18, "highest_NQR_line_MHz": 0.96}, "S": {"Vzz_1e21_V_per_m2": -21.9, "asymmetry": 0.85, "isotope": "33S", "quadrupole_coupling_size_MHz": 36.8, "highest_NQR_line_MHz": 20.5}}}, "structure": {"cell": {"a": 7.083, "b": 13.979, "c": 11.218, "beta": 99.36}, "sites": [["C", "8f", 0.0922, 0.1511, 0.0123], ["C", "8f", 0.153, 0.1777, 0.132], ["C", "8f", 0.1541, 0.465, 0.8421], ["C", "8f", 0.1563, 0.068, 0.9637], ["C", "8f", 0.2151, 0.4899, 0.963], ["C", "8f", 0.2219, 0.3814, 0.7948], ["H", "8f", 0.1011, 0.2431, 0.1667], ["H", "8f", 0.1073, 0.0504, 0.8699], ["H", "8f", 0.1615, 0.4456, 0.499], ["H", "8f", 0.1767, 0.362, 0.7011], ["O", "8f", 0.0734, 0.292, 0.5247], ["O", "8f", 0.13, 0.179, 0.6582], ["N", "8f", 0.0457, 0.2112, 0.5623], ["S", "4e", 0, 0.4559, 0.25]], "relaxed_in": "r²SCAN+rVV10", "starting_structure": "a measured one from the Crystallography Open Database"}, "ground_state": {"method": "r²SCAN+rVV10", "program": "dft", "energy_above_hull_meV_per_atom": 470, "magnetic_order": "none"}, "notes_on_the_results": {"notes": ["By Löwdin's projections, N's p orbital along the axis of Vzz holds 1.13 electrons, and the two across it 1.06 each on average. These counts move charge from anions to cations, so they compare only between sites with like neighbours, and to about 0.03 electron. In our tests an imbalance of under 0.2 electron followed the gradient poorly.", "Where the asymmetry is near 1, Vzz's sign and axis say little.", "The remaining notes are on the crystal's structure and ground state.", "Its volume ends 7% smaller than in the measured structure from which it began. The calculation leaves out thermal and zero-point expansion.", "In our tests on crystals of molecules, so narrow a gap in r²SCAN+rVV10 was typically 25 to 40% narrower than HSE06's, which may itself be too narrow."]}, "run_times": {"this_property": ["r²SCAN+rVV10 single point with electric field gradients (54 atoms, 81 k-points): 24 s on 16 vCPUs (Intel Xeon).", "r²SCAN+rVV10 single point (54 atoms, 81 k-points): 54 s on 16 vCPUs (Intel Xeon).", "Together these used 21 vCPU-minutes."]}}